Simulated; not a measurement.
{"formula": "Ba3Pt8Ag", "space_group": "R3m", "property": "electric field gradients and quadrupole couplings", "method": {"name": "r²SCAN", "program": "dft", "known_error": "These runs use's own PAW data, which differ from the ground state's."}, "notes": ["The gradients are for atoms at rest. Vzz is the tensor's principal value of largest size. A coupling is the size of eQVzz/h, for the isotope's tabulated quadrupole moment Q (Stone, IAEA, INDC(NDS)-0833, 2021). A site's number counts its element's sites in the structure's order.", "Spin–orbit coupling is left out, which can move the gradients at and beside Pt. In our tests it moved some heavy elements' by next to nothing, and Bi's in Bi₂Se₃ by over half."], "caution": "Some of these results are doubtful; see the notes after them.", "values": {"sites": {"Ba1": {"Vzz_1e21_V_per_m2": 9.22, "asymmetry": 0.0, "isotope": "137Ba", "quadrupole_coupling_size_MHz": 52.6, "highest_NQR_line_MHz": 26.3}, "Ba2": {"Vzz_1e21_V_per_m2": 0.6, "asymmetry": 0.0, "isotope": "137Ba", "quadrupole_coupling_size_MHz": 3.41, "highest_NQR_line_MHz": 1.7}, "Ba3": {"Vzz_1e21_V_per_m2": -6.21, "asymmetry": 0.0, "isotope": "137Ba", "quadrupole_coupling_size_MHz": 35.4, "highest_NQR_line_MHz": 17.7}, "Pt1": {"Vzz_1e21_V_per_m2": -19.4, "asymmetry": 0.0, "Vzz_axis": "along c"}, "Pt2": {"Vzz_1e21_V_per_m2": -31.7, "asymmetry": 0.0, "Vzz_axis": "along c"}, "Pt3": {"Vzz_1e21_V_per_m2": -24.9, "asymmetry": 0.41, "Vzz_axis": "at 31° to its shortest bond (to Pt)"}, "Pt4": {"Vzz_1e21_V_per_m2": -27.0, "asymmetry": 0.44, "Vzz_axis": "at 37° to its shortest bond (to Pt)"}, "Ag": {"Vzz_1e21_V_per_m2": -1.42, "asymmetry": 0.0}}}, "structure": {"cell": {"a": 5.559, "c": 27.254}, "sites": [["Ba", "3a", 0, 0, 0], ["Ba", "3a", 0, 0, 0.1272], ["Ba", "3a", 0, 0, 0.5071], ["Pt", "3a", 0, 0, 0.3146], ["Pt", "3a", 0, 0, 0.8151], ["Pt", "9b", 0.1661, 0.8339, 0.9008], ["Pt", "9b", 0.1681, 0.8319, 0.396], ["Ag", "3a", 0, 0, 0.631]], "relaxed_in": "r²SCAN", "starting_structure": "a calculated one from the Alexandria database"}, "ground_state": {"method": "r²SCAN", "program": "dft", "energy_above_hull_meV_per_atom": 26, "magnetic_order": "none"}, "notes_on_the_results": {"notes": ["By Löwdin's projections in the DFT code, Pt2's d orbitals hold 9.06 electrons, and dxy + dx²−y² − (dxz + dyz)/2 − dz² is +0.16, with z along the axis of Vzz; Pt3's d orbitals hold 9.03 electrons, and dxy + dx²−y² − (dxz + dyz)/2 − dz² is +0.18, with z along the axis of Vzz; Pt4's d orbitals hold 9.04 electrons, and dxy + dx²−y² − (dxz + dyz)/2 − dz² is +0.18, with z along the axis of Vzz. These counts move charge from anions to cations, so they compare only between sites with like neighbours, and to about 0.03 electron. A positive imbalance makes Vzz more positive, but uneven p orbitals, which aren't counted, often outweigh it.", "The gradient at Pt1, Pt2, Pt3 and Pt4 is what is left of large parts that cancel.", "At Ba1, Ba2, Ba3 and Ag, a coarser mesh of k-points may change the gradient by up to a quarter, or by 0.04 × 10²¹ V/m² where it is small.", "We haven't compared a gradient at Pt1, Pt2, Pt3 and Pt4 with measurement, so the known error doesn't cover it."]}, "run_times": {"this_property": ["r²SCAN single point with electric field gradients (12 atoms, 864 k-points): 5.1 min on 4 vCPUs (Intel Xeon).", "r²SCAN single point with electric field gradients on a coarser k-mesh as a check (12 atoms, 392 k-points): 71 s on 4 vCPUs (Intel Xeon).", "r²SCAN single point (12 atoms, 392 k-points): 1.9 min on 4 vCPUs (Intel Xeon).", "Together these used 32 vCPU-minutes."]}}